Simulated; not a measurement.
{"formula": "V2O5", "space_group": "C2/m", "property": "self-trapping of a carrier as a small polaron", "of": {"carrier": "electron"}, "method": {"name": "r²SCAN+rVV10 supercell at one k-point, searched from several distortions in PBEsol, with the carrier's self-interaction avoided by taking its energy from an orbital of the distorted, neutral cell and its forces from a run with a twentieth of it, and corrected for the cell's size", "program": "VASP 6.6.1, with our DFT code for the permittivities, and pydefect 0.10.1 for the correction", "known_error": "In 34 cases in oxides and halides, of which only three were free holes, it agreed with measurement on whether a carrier traps itself."}, "notes": ["The remaining notes are on the crystal's structure and ground state.", "The gap in r²SCAN+rVV10 is typically 20 to 30% too narrow, by our tests."], "caution": "Some of these results are doubtful; see the notes after them.", "values": {"trapping_energy_eV": null}, "structure": {"cell": {"a": 11.509, "b": 3.539, "c": 4.241, "beta": 90.38}, "sites": [["V", "4i", 0.1483, 0, 0.1091], ["O", "2a", 0, 0, 0], ["O", "4i", 0.1467, 0, 0.4811], ["O", "4i", 0.3186, 0, 0.9988]], "relaxed_in": "r²SCAN+rVV10", "starting_structure": "a calculated one from the Materials Project"}, "ground_state": {"method": "r²SCAN+rVV10", "program": "our DFT code", "energy_above_hull_meV_per_atom": 15, "magnetic_order": "none"}, "notes_on_the_results": {"notes": ["The supercell has 70 atoms, and its images lie 10.4 Å apart. In that cell, at one mean-value k-point, away from Γ, VASP relaxed two starting distortions with PBEsol, and then with r²SCAN+rVV10 the two lowest that stayed localised. In r²SCAN+rVV10, at that k-point, the undistorted cell's lowest empty orbital is 96% on V, counting only what lies within spheres about the atoms, which would miss much of it if it is s-like. The electron's level is the energy of the lowest empty orbital of the distorted, neutral cell.", "The numbers below aren't settled, and the electron may not be trapped at all, since it is spread over many atoms, and bound only by the correction for the cell's size.", "The electron may trap itself, but gains only 0.15 eV over a free one at the conduction-band bottom, which is within this method's error. Its level lies 0.44 eV below that edge, and the distortion costs 0.29 eV of that.", "24% of its orbital is on one V, with 53% in all on five more V, up to 5.0 Å away. The first V's 6 bonds to O, of 1.60 to 2.64 Å, change by between −0.03 and +0.07 Å.", "These energies already include pydefect's correction for the cell's small size, mostly for the ions' polarisation beyond it. It lowers the electron's energy by 0.24 eV and deepens its level by 0.46 eV, but those parts depend on the supercell, and only the totals belong to the crystal. The correction uses a high-frequency permittivity of 4.0 to 6.2 by axis, and a static permittivity of 5 to 25 by axis.", "Hopping barrier: not settled, since at a hop's midpoint the carrier spreads too far for this cell to show whether it is still bound.", "The remaining notes are on the crystal's structure and ground state.", "The crystal's relaxation began in space group P-1 with 14 atoms in the primitive cell, and ended within 0.03 Å of the higher symmetry of space group C2/m.", "The crystal lies 15 meV per atom above another structure of this formula, one from our own calculations in space group P4/n."]}, "run_times": {"this_property": ["Our DFT code, r²SCAN single point, 2 runs (7 atoms): 4 s (120 k-points) and 8 s (480 k-points) on 4 vCPUs (AMD EPYC).", "Our DFT code, r²SCAN single point with band energies, 2 runs (7 atoms, 120 k-points): 5 s (bands at 18 k-points) and 7 s (bands at 165 k-points) on 4 vCPUs (AMD EPYC).", "Our DFT code, r²SCAN DFPT Γ-point phonons, permittivity and Born charges with their ground state (7 atoms, 200 k-points, further k-points of its own for the field's response): 40 s on 4 vCPUs (Intel Xeon 6975P-C).", "pydefect, finite-size charge corrections, 4 runs: 3 to 5 s each on 4 vCPUs (AMD EPYC), summing to 15 s."]}}